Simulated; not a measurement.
{"series": "Capture at the levels of Ti_Al in wurtzite AlN", "what_changes": "the charge", "about": "These values are gathered from the members' own records, and the series may have further members that aren't given here. A pair of members is compared in the methods that have both. The methods disagree on it if two put it in opposite orders, each by more than any stated margin, and it's otherwise too close to tell if one is within that margin. Signs are counted likewise. A percentage is null where the mean size is within the margin. Agreement between methods doesn't show that they're right.", "quantities": [{"quantity": "the level above the valence band, in eV", "methods_and_checks": ["DFT, in supercells of 120 to 224 sites, with the screened hybrid HSE06, r²SCAN with 1/ε∞ of exact exchange (DD-r²SCAN), the middle-range hybrid HISS and plain r²SCAN. Each has its own band edges and its own curves, along the line between the two charges' minima. A small v is a vacancy. HSE06's levels passed their lab check, missing 55 measured ones, mostly in Si, Ge and GaN, by 0.13 eV on average (10% of the gap), while HISS's and r²SCAN's failed it. HSE06's differences within a host missed by 0.14 eV, nearly their own mean size, its only three in oxides were about 0.4 eV too shallow, and no gate oxide or silicon nitride was checked."], "members": [{"member": "(+1/0)", "HSE06": 3.55, "DD-r²SCAN": 3.92, "HISS": 3.68, "r²SCAN": 3.24}, {"member": "(0/-1)", "HSE06": 4.93, "DD-r²SCAN": 5.35, "HISS": 5.31, "r²SCAN": 4.38}], "agreement": {"margin": 0.03, "all methods": {"on_each_member's_sign": {"agree": 2, "disagree": 0}, "on_each_pair's_order": {"disagree": 0}}, "DD-r²SCAN against HSE06": {"on_each_member's_sign": {"agree": 2, "disagree": 0}, "on_each_pair's_order": {"disagree": 0}, "mean_difference": 0.395, "mean_absolute_difference_as_percent_of_the_mean_size": 9.3, "mean_absolute_difference_in_changes_between_members_as_percent_of_their_mean_size": 3.6}, "HISS against HSE06": {"on_each_member's_sign": {"agree": 2, "disagree": 0}, "on_each_pair's_order": {"disagree": 0}, "mean_difference": 0.255, "mean_absolute_difference_as_percent_of_the_mean_size": 6.0, "mean_absolute_difference_in_changes_between_members_as_percent_of_their_mean_size": 18.1}, "r²SCAN against HSE06": {"on_each_member's_sign": {"agree": 2, "disagree": 0}, "on_each_pair's_order": {"disagree": 0}, "mean_difference": -0.43, "mean_absolute_difference_as_percent_of_the_mean_size": 10.1, "mean_absolute_difference_in_changes_between_members_as_percent_of_their_mean_size": 17.4}}}, {"quantity": "the mean of the two charges' relaxation energies, in eV", "methods_and_checks": ["DFT, in supercells of 120 to 224 sites, with the screened hybrid HSE06, r²SCAN with 1/ε∞ of exact exchange (DD-r²SCAN), the middle-range hybrid HISS and plain r²SCAN. Each has its own band edges and its own curves, along the line between the two charges' minima. A small v is a vacancy. These missed their lab check: 20 in HSE06, mostly in GaN, were too large by 0.17 eV on average (53% of their mean), as an offset and not a factor, though changes within a host were good to 28%."], "members": [{"member": "(+1/0)", "HSE06": 0.86, "DD-r²SCAN": 0.91, "HISS": 0.96, "r²SCAN": 0.8}, {"member": "(0/-1)", "HSE06": 0.78, "DD-r²SCAN": 0.84, "HISS": 0.88, "r²SCAN": 0.72}], "agreement": {"margin": 0.03, "all methods": {"on_each_member's_sign": {"agree": 2, "disagree": 0}, "on_each_pair's_order": {"disagree": 0}}, "DD-r²SCAN against HSE06": {"on_each_member's_sign": {"agree": 2, "disagree": 0}, "on_each_pair's_order": {"disagree": 0}, "mean_difference": 0.055, "mean_absolute_difference_as_percent_of_the_mean_size": 6.7, "mean_absolute_difference_in_changes_between_members_as_percent_of_their_mean_size": 12.5}, "HISS against HSE06": {"on_each_member's_sign": {"agree": 2, "disagree": 0}, "on_each_pair's_order": {"disagree": 0}, "mean_difference": 0.1, "mean_absolute_difference_as_percent_of_the_mean_size": 12.2, "mean_absolute_difference_in_changes_between_members_as_percent_of_their_mean_size": 0.0}, "r²SCAN against HSE06": {"on_each_member's_sign": {"agree": 2, "disagree": 0}, "on_each_pair's_order": {"disagree": 0}, "mean_difference": -0.06, "mean_absolute_difference_as_percent_of_the_mean_size": 7.3, "mean_absolute_difference_in_changes_between_members_as_percent_of_their_mean_size": 0.0}}}, {"quantity": "the classical barrier to capturing an electron, in eV, where the level is in the gap and the curves give one under 2.5", "methods_and_checks": ["DFT, in supercells of 120 to 224 sites, with the screened hybrid HSE06, r²SCAN with 1/ε∞ of exact exchange (DD-r²SCAN), the middle-range hybrid HISS and plain r²SCAN. Each has its own band edges and its own curves, along the line between the two charges' minima. A small v is a vacancy. These missed their lab check: half of 16 in HSE06 were 0.12 to 2.3 eV where the measured activation energy is under 0.09, so a high one doesn't show that the real capture is slow."], "members": [{"member": "(+1/0)", "note": "HSE06's, DD-r²SCAN's, HISS's and r²SCAN's rest on an extended curve."}, {"member": "(0/-1)", "HSE06": 0.0, "DD-r²SCAN": 0.08, "HISS": 0.06, "r²SCAN": 0.01}]}]}